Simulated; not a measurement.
{"formula": "AgMnOTe", "space_group": "P4/nmm", "property": "plasma frequency and Fermi velocity", "method": {"name": "r²SCAN", "program": "The DFT code and BoltzTraP2 26.3.1", "known_error": "In our tests on 28 metals, its plasma frequencies missed the measured ones by 13% in the median and were mostly too high, most of all in the magnets Fe and FeSn, at 1.7 and 2.6 times the measured."}, "notes": ["BoltzTraP2 interpolated the bands from 14672 irreducible k-points. The sums over the Fermi surface are at 300 K, without spin–orbit coupling. The plasma frequency is Drude's, unscreened. All electrons are taken to have one mean free path λ, which isn't calculated. Correlations that make electrons heavier are left out.", "These are the figures of the magnetic order that is given, and can change much with that order.", "The remaining notes are on the crystal's structure and ground state.", "r²SCAN can give a metal moments that are too large, or that the real one lacks, and can choose the wrong order."], "caution": "Some of these results are doubtful; see the notes after them.", "structure": {"origin_choice": 2, "cell": {"a": 3.959, "c": 10.152}, "sites": [["Ag", "2c", 0.25, 0.25, 0.3677], ["Mn", "2c", 0.25, 0.25, 0.9566], ["O", "2a", 0.75, 0.25, 0], ["Te", "2c", 0.25, 0.25, 0.6764]], "relaxed_in": "r²SCAN", "starting_structure": "a calculated one from the Open Quantum Materials Database"}, "values": {"plasma_frequency_eV": 3.61, "rms_fermi_velocity_1e5_m_per_s": 6.7, "resistivity_times_mean_free_path_1e-16_ohm_m2": 27.4, "lowest_plasma_frequency_eV": 0.11, "highest_plasma_frequency_eV": 4.42, "resistivity_times_mean_free_path_along_best_axis_1e-16_ohm_m2": 18.3, "resistivity_times_mean_free_path_along_worst_axis_1e-16_ohm_m2": null}, "ground_state": {"method": "r²SCAN", "program": "dft", "energy_above_hull_meV_per_atom": 81, "magnetic_order": "antiferromagnetic"}, "notes_on_the_results": {"notes": ["The plasma frequency is 4.42 eV in the ab plane and 0.11 along c, with a root mean square of 3.61. On their own k-mesh, these sums have 0.22 states per eV and atom at the Fermi level.", "The resistivity times λ is 18.3 × 10⁻¹⁶ Ω m² in the ab plane and 22000 along c, with a harmonic mean of 27.4. A product of over 999 isn't given as a value, since it is only rough, and the k-mesh's noise can make it far too low.", "A plasma frequency under 0.2 eV may be mostly the k-mesh's noise.", "The remaining notes are on the crystal's structure and ground state.", "The crystal's relaxation began in space group Aem2 with 8 atoms in the primitive cell, and ended within 0.03 Å of the higher symmetry of space group P4/nmm."]}, "run_times": {"this_property": ["r²SCAN single point with band energies, 41 runs (8 atoms, 588 k-points, spin-polarised): from 34 s (bands at 121 k-points) to 59 s (bands at 772 k-points) on 16 vCPUs (AMD EPYC), summing to 33 min.", "BoltzTraP2, band interpolation and Boltzmann transport, 4 runs (8 atoms, 6 bands): from 8 s (352 irreducible k-points) to 50 s (2,496 irreducible k-points) on 4 vCPUs (AMD EPYC), summing to 81 s.", "BoltzTraP2, band interpolation and Boltzmann transport, 2 runs (8 atoms, 6 bands): 2.1 min (7,039 irreducible k-points) and 10 min (14,672 irreducible k-points) on 32 vCPUs.", "Together these used 15 vCPU-hours."]}}